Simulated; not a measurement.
{"material": "amorphous Sr₀.₈Zr₀.₂O₀.₈₇N₀.₂₂ on Si₃Ge", "family": "amorphous insulators on silicon, germanium and other cubic channels", "design": {"channel": "Si3Ge", "host": "Sr", "guest": "Zr", "share": 0.2, "nitrogen": 0.2}, "what": "one cell of amorphous Sr₀.₈Zr₀.₂O₀.₈₇N₀.₂₂", "formula": "Sr37Zr9N10O40", "method": "Quenched from the melt with the learned potential PET-MAD, which also gave the vibrations, and relaxed with its cell in r²SCAN (our DFT code). The gap with vibrations is from one snapshot, so its difference from the gap at rest is noisy. A gap is at Γ. It passes over one filled level for every 20 anions, and up to as many empty ones that are spread over fewer than ten atoms. The optical permittivity is from r²SCAN in VASP.", "check_against_measurements": {"summary": "This method failed its check, against internal photoemission from one group on 12 channels and photoemission from seven groups on silicon. Between channels, a change in the insulator's conduction edge over the channel's valence edge was 0.68 eV off (root mean square), where 0.5 was allowed and predicting no change gives 0.70. A change of insulator was 0.69 eV off for electrons, against 0.64, and 0.87 for holes, against 0.92. Without silica, both were about twice as far off as predicting no change. Against internal photoemission, the conduction edges of insulators other than silica lay 0.5 eV too low on silicon, on average, and 0.5 eV too high on germanium. Barriers for holes were 0.7 eV too high on average, and Al₂O₃'s and HfO₂'s on silicon 0.9 to 2.3 eV too high. Nine of the alloy channels weren't compared, SiGe among them. The channel's gap, which the barrier for electrons subtracts, is unchecked, as are the density, the permittivity and the bonds.", "properties": {}}, "caveats": ["By our own rule, a cell is partly crystallised if its cations' strongest Bragg peak is over half a perfect crystal's. Glassy ones have 0.15 to 0.4 of it, and some lie between.", "The hybrid's gaps of these glasses can miss those of real films by about 2 eV either way. Silica's is 9.9 eV against a measured 8.9 (Afanas'ev and Stesmans, 2000)."], "quench_ps": 13.8, "partly_crystallised": false, "gap_ev": {"r2scan": 1.233, "hse06": 1.888, "dielectric_dependent_pbe0": 2.732, "dielectric_dependent_pbe0_with_vibrations": 2.909}, "cations": {"Sr": {"anions_around": 4.946, "median_bond_angstrom": 2.542}, "Zr": {"anions_around": 4.556, "median_bond_angstrom": 2.049}}, "largest_force_left_ev_angstrom": 0.043, "structure_from_learned_potential": {"lattice_angstrom": [[12.466, 0.0, 0.0], [0.0, 12.466, 0.0], [0.0, 0.0, 12.466]], "sites_fractional": [["O", 0.0475, 0.551, 0.8861], ["O", 0.7365, 0.2898, 0.0017], ["Sr", 0.6291, 0.5844, 0.9888], ["Sr", 0.406, 0.3799, 0.8018], ["O", 0.1083, 0.8363, 0.7599], ["Sr", 0.2725, 0.9061, 0.6551], ["Zr", 0.4492, 0.73, 0.1575], ["O", 0.6311, 0.7827, 0.5716], ["Sr", 0.8352, 0.0278, 0.6773], ["Sr", 0.1203, 0.3787, 0.9907], ["O", 0.4354, 0.9049, 0.5221], ["Sr", 0.9146, 0.5787, 0.7164], ["O", 0.5596, 0.1073, 0.5889], ["Sr", 0.9716, 0.5732, 0.4507], ["Sr", 0.8431, 0.043, 0.3549], ["O", 0.2099, 0.4882, 0.1184], ["Sr", 0.239, 0.6768, 0.4603], ["Zr", 0.5766, 0.942, 0.5886], ["O", 0.1349, 0.0622, 0.9664], ["O", 0.7922, 0.2093, 0.7379], ["Sr", 0.1442, 0.4635, 0.7338], ["N", 0.0932, 0.629, 0.6107], ["Sr", 0.1971, 0.6662, 0.1686], ["Sr", 0.376, 0.1768, 0.5443], ["Sr", 0.9376, 0.6492, 0.0185], ["O", 0.0026, 0.1364, 0.641], ["Sr", 0.8585, 0.4319, 0.9199], ["O", 0.0226, 0.0359, 0.3031], ["N", 0.8753, 0.7518, 0.599], ["O", 0.4491, 0.1186, 0.3427], ["Zr", 0.047, 0.7828, 0.617], ["O", 0.2193, 0.2579, 0.1596], ["Sr", 0.6951, 0.5431, 0.2741], ["Sr", 0.087, 0.0712, 0.4794], ["Sr", 0.5103, 0.031, 0.1503], ["Sr", 0.3981, 0.44, 0.1362], ["O", 0.5526, 0.6571, 0.8064], ["Sr", 0.2521, 0.9149, 0.0595], ["N", 0.9974, 0.323, 0.8042], ["O", 0.8225, 0.1996, 0.4648], ["Sr", 0.4649, 0.4392, 0.4573], ["Sr", 0.8709, 0.1683, 0.9209], ["Sr", 0.8313, 0.3436, 0.1687], ["Sr", 0.7266, 0.846, 0.2059], ["O", 0.5201, 0.4271, 0.9684], ["O", 0.2961, 0.089, 0.6914], ["O", 0.3169, 0.5498, 0.7754], ["N", 0.8797, 0.4202, 0.5894], ["O", 0.4471, 0.3395, 0.6171], ["O", 0.8612, 0.989, 0.8573], ["N", 0.0589, 0.7971, 0.0844], ["O", 0.9706, 0.276, 0.0722], ["O", 0.2513, 0.3005, 0.8693], ["N", 0.5255, 0.5866, 0.185], ["Sr", 0.4631, 0.0734, 0.7926], ["Sr", 0.3214, 0.9506, 0.3641], ["O", 0.5667, 0.8351, 0.0993], ["N", 0.3526, 0.7725, 0.2887], ["Sr", 0.2067, 0.6889, 0.8738], ["O", 0.7986, 0.6181, 0.8678], ["N", 0.6521, 0.3739, 0.4204], ["O", 0.5855, 0.9247, 0.7459], ["Zr", 0.922, 0.2777, 0.6735], ["Sr", 0.0787, 0.1265, 0.1453], ["Zr", 0.5795, 0.2847, 0.9848], ["O", 0.4176, 0.6169, 0.5496], ["Zr", 0.4248, 0.6455, 0.7109], ["Zr", 0.8092, 0.3582, 0.4515], ["O", 0.302, 0.0527, 0.1882], ["O", 0.8871, 0.4357, 0.3321], ["O", 0.8638, 0.8515, 0.3531], ["O", 0.5434, 0.237, 0.8392], ["O", 0.2343, 0.1615, 0.4038], ["O", 0.3491, 0.3589, 0.3198], ["O", 0.7968, 0.5201, 0.0945], ["Sr", 0.1426, 0.1569, 0.7896], ["Sr", 0.6245, 0.1562, 0.3955], ["O", 0.4819, 0.228, 0.0985], ["Zr", 0.3224, 0.2002, 0.2782], ["N", 0.1381, 0.8631, 0.5012], ["Sr", 0.6284, 0.2766, 0.6551], ["O", 0.695, 0.7139, 0.3629], ["Sr", 0.0418, 0.847, 0.2929], ["Sr", 0.7114, 0.7584, 0.7538], ["Sr", 0.5084, 0.7316, 0.4242], ["Sr", 0.1528, 0.411, 0.2767], ["N", 0.3463, 0.7327, 0.031], ["O", 0.4127, 0.0053, 0.9635], ["O", 0.1211, 0.594, 0.3386], ["O", 0.3574, 0.7759, 0.7611], ["Sr", 0.3088, 0.1669, 0.0067], ["Zr", 0.7732, 0.8015, 0.4803], ["O", 0.6852, 0.0292, 0.2474], ["Sr", 0.0189, 0.9125, 0.9164], ["Sr", 0.4804, 0.8307, 0.9125], ["O", 0.7282, 0.9615, 0.5117]]}, "structure_after_r2scan": {"lattice_angstrom": [[12.451, -0.119, 0.066], [-0.119, 12.857, 0.189], [0.066, 0.189, 12.04]], "sites_fractional": [["O", 0.0411, 0.5427, 0.8906], ["O", 0.7329, 0.2883, 0.0119], ["Sr", 0.6305, 0.574, 0.9816], ["Sr", 0.4127, 0.3784, 0.7905], ["O", 0.1053, 0.8285, 0.7653], ["Sr", 0.2714, 0.9046, 0.6579], ["Zr", 0.4446, 0.7307, 0.1565], ["O", 0.6303, 0.7871, 0.5737], ["Sr", 0.824, 0.0373, 0.6878], ["Sr", 0.1287, 0.3732, 0.9947], ["O", 0.4361, 0.9005, 0.5215], ["Sr", 0.9052, 0.5768, 0.7147], ["O", 0.5559, 0.1035, 0.5846], ["Sr", 0.9802, 0.5619, 0.4511], ["Sr", 0.8353, 0.0547, 0.3701], ["O", 0.2055, 0.4896, 0.1223], ["Sr", 0.2452, 0.6734, 0.4664], ["Zr", 0.5776, 0.9442, 0.5846], ["O", 0.1284, 0.0643, 0.9663], ["O", 0.7934, 0.2099, 0.7596], ["Sr", 0.1431, 0.4668, 0.7381], ["N", 0.0902, 0.6267, 0.6129], ["Sr", 0.1906, 0.6621, 0.1754], ["Sr", 0.3777, 0.1842, 0.5315], ["Sr", 0.9338, 0.6465, 0.0169], ["O", 0.9931, 0.1421, 0.6363], ["Sr", 0.873, 0.4187, 0.9254], ["O", 0.0172, 0.0459, 0.3139], ["N", 0.8767, 0.748, 0.5964], ["O", 0.4413, 0.1088, 0.3422], ["Zr", 0.0469, 0.7768, 0.6182], ["O", 0.2281, 0.2634, 0.1453], ["Sr", 0.6927, 0.5612, 0.2636], ["Sr", 0.0978, 0.0725, 0.4876], ["Sr", 0.502, 0.0244, 0.1487], ["Sr", 0.393, 0.4436, 0.1315], ["O", 0.5558, 0.6617, 0.8108], ["Sr", 0.2464, 0.9114, 0.0604], ["N", 0.0048, 0.3217, 0.8026], ["O", 0.7868, 0.2039, 0.4887], ["Sr", 0.4844, 0.4455, 0.4414], ["Sr", 0.8656, 0.1615, 0.9419], ["Sr", 0.8303, 0.349, 0.1801], ["Sr", 0.7279, 0.8652, 0.1986], ["O", 0.5207, 0.4182, 0.9654], ["O", 0.2857, 0.0878, 0.676], ["O", 0.3221, 0.5456, 0.7802], ["N", 0.8633, 0.4176, 0.5965], ["O", 0.4669, 0.3356, 0.6021], ["O", 0.856, 0.9889, 0.8714], ["N", 0.055, 0.7956, 0.0928], ["O", 0.9688, 0.2789, 0.0727], ["O", 0.2553, 0.2983, 0.8588], ["N", 0.5204, 0.5894, 0.179], ["Sr", 0.4596, 0.075, 0.7817], ["Sr", 0.3174, 0.9454, 0.3655], ["O", 0.5592, 0.8427, 0.1043], ["N", 0.3506, 0.7744, 0.291], ["Sr", 0.2077, 0.6837, 0.8765], ["O", 0.7983, 0.6256, 0.8692], ["N", 0.6761, 0.388, 0.3751], ["O", 0.5851, 0.9301, 0.7476], ["Zr", 0.9181, 0.2778, 0.6786], ["Sr", 0.0835, 0.1335, 0.1519], ["Zr", 0.5765, 0.2795, 0.9899], ["O", 0.4258, 0.6108, 0.5492], ["Zr", 0.4288, 0.6444, 0.7132], ["Zr", 0.8165, 0.3537, 0.4489], ["O", 0.2906, 0.0533, 0.1844], ["O", 0.9397, 0.395, 0.344], ["O", 0.8567, 0.8712, 0.349], ["O", 0.5377, 0.2311, 0.8417], ["O", 0.2267, 0.1821, 0.3933], ["O", 0.3765, 0.3452, 0.3158], ["O", 0.8041, 0.518, 0.0986], ["Sr", 0.1394, 0.1624, 0.7848], ["Sr", 0.6123, 0.1811, 0.3666], ["O", 0.4759, 0.2176, 0.1062], ["Zr", 0.3284, 0.2006, 0.2658], ["N", 0.14, 0.8606, 0.4997], ["Sr", 0.6386, 0.2628, 0.6509], ["O", 0.695, 0.7254, 0.3568], ["Sr", 0.0354, 0.8627, 0.2972], ["Sr", 0.7147, 0.7653, 0.7576], ["Sr", 0.5094, 0.7381, 0.4259], ["Sr", 0.1481, 0.3977, 0.2872], ["N", 0.3389, 0.7378, 0.0296], ["O", 0.4056, 0.0008, 0.9569], ["O", 0.1379, 0.5723, 0.3521], ["O", 0.3555, 0.7685, 0.7554], ["Sr", 0.3088, 0.1609, 0.9962], ["Zr", 0.7735, 0.8054, 0.4792], ["O", 0.6841, 0.045, 0.2435], ["Sr", 0.0165, 0.9125, 0.921], ["Sr", 0.4789, 0.8328, 0.9085], ["O", 0.7361, 0.9592, 0.5223]]}, "run_times": ["r²SCAN and HSE06 on the channel's crystal in our DFT code (8 atoms): 120 s on 16 vCPUs (Intel Xeon).", "melt, quench and vibrations of the glass with PET-MAD, 6 runs (96 atoms): 698 to 1,568 s each on 4 vCPUs (AMD EPYC, Intel Xeon).", "r²SCAN relaxation of the glass in our DFT code, with no result: 223 s on 16 vCPUs (AMD EPYC).", "r²SCAN relaxation of the glass in our DFT code, 5 runs (96 atoms): 232 to 1,030 s each on 16 vCPUs (AMD EPYC, Intel Xeon).", "levels of the glass in our DFT code, once with HSE06 and twice with dielectric-dependent PBE0, 5 runs (96 atoms): 337 to 606 s each on 16 vCPUs (AMD EPYC, Intel Xeon).", "melt and quench of the insulator on the channel with PET-MAD, 10 runs (218 atoms): 404 to 1,554 s each on 16 vCPUs (AMD EPYC, Intel Xeon).", "r²SCAN relaxation of the stack in our DFT code, 10 runs (218 atoms): 232 to 1,118 s each on 16 vCPUs (AMD EPYC, Intel Xeon)."]}